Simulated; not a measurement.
{"formula": "Ni8Pd", "space_group": "I4/mmm", "property": "optical response and colour of a metal", "method": {"name": "r²SCAN", "program": "dft", "known_error": "In our tests on 21 metals, its reflectance near 633 nm missed the measured one by 4 percentage points in the median, but by 19 to 28 in copper, TiN and AuAl₂, and in an earlier test by 38 in VN."}, "notes": ["The spectrum is that of independent particles, without local fields or spin–orbit coupling. The free electrons' damping isn't calculated, but taken as 0.1 eV. The transitions between bands are smeared by 0.1 eV, and their lifetimes, which would smooth peaks and dips, are left out.", "A reflectance is a flat surface's at normal incidence, and the colour is that of its mirror reflection in daylight. They and ε are means over polarisations. The film is free-standing and has that mean ε, and the sunlight is AM1.5G. The sphere is far smaller than the wavelength, and a value for a range is a mean over photon energy.", "These are the figures of the magnetic order that is given, and can change much with that order. The plasma energy and colour can be far off if the moments are false.", "The lowest plasmon is taken as the first energy at which ε₁ rises through zero with an ε₂ under 2, or under 5 if that zero is sharp.", "The remaining notes are on the crystal's structure and ground state.", "r²SCAN can give a metal moments that are too large, or that the real one lacks, and can choose the wrong order."], "values": {"unscreened_plasma_energy_of_free_electrons_eV": 6.9, "least_unscreened_plasma_energy_over_polarisations_eV": 6.85, "polarisation_of_plasmon_and_onset": "none, as they are those of the mean ε", "lowest_plasmon_eV": null, "interband_onset_eV": null, "reflectance_percent": {"450 nm": 68, "550 nm": 72, "633 nm": 74, "650 nm": 74}, "permittivity_at_633_nm": {"ε1": -19, "ε2": 22}, "interband_ε2": {"0.5 eV": 48, "0.75 eV": 32, "1 eV": 31, "1.25 eV": 36, "1.5 eV": 30, "2 eV": 21, "3 eV": 9.6, "5 eV": 4.6}, "plasmonic_quality_−ε1/ε2_at_633_nm": 0.85, "colour_CIELAB": {"L*": 88, "a*": 1, "b*": 3, "C*": 3}, "sunlight_absorbed_by_an_opaque_piece_percent": 25, "daylight_through_a_10_nm_film_percent": 21, "width_of_hyperbolic_range_eV": 0.0, "absorption_of_a_small_sphere_in_water_um2_per_um3": {"400 to 700 nm": 14, "700 to 1350 nm": 3.2}, "mean_interband_ε2_from_800_to_2500_nm": 34}, "structure": {"cell": {"a": 7.509, "c": 3.529}, "sites": [["Ni", "8h", 0.3278, 0.3278, 0], ["Ni", "8i", 0.3384, 0, 0], ["Pd", "2a", 0, 0, 0]], "relaxed_in": "r²SCAN", "starting_structure": "a calculated one from the Alexandria database"}, "ground_state": {"method": "r²SCAN", "program": "dft", "energy_above_hull_meV_per_atom": 23, "magnetic_order": "ferromagnetic"}, "notes_on_the_results": {"notes": ["The free electrons' plasma energy is 6.90 eV (6.9 across c and 6.8 along c). The mean ε₁ first rises through zero at 9.88 eV, but with an ε₂ of 2.3 that is too damped to count as a plasmon. With such a loss a zero counts only if its width is under a fifth of its energy, and this one's width is more than that energy. The mean ε has no plasmon up to 24 eV.", "Up to 8 eV, the mean ε₂ of the transitions between bands has a local peak of 5.9 at 6.2 eV. It is already over 1 at 0.3 eV, the lowest energy that is looked at, so no onset is given.", "The absorption of a small sphere of it in water has no strong, clear peak between 0.5 and 5 eV, but rises to 98 μm² per μm³ by 5 eV. The sphere's plasmon needs ε₁ near −3.5 and a small ε₂."]}, "run_times": {"this_property": ["r²SCAN single point with independent-particle optics (9 atoms, 1,029 k-points, 79 empty bands, spin-polarised): 31 min on 4 vCPUs (AMD EPYC)."]}}